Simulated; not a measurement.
{"formula": "Cs3UI6", "space_group": "P4_2/m", "property": "orbital make-up of the electronic states", "method": {"name": "r²SCAN+U (U = 1 eV on uranium), with Löwdin's projections of the states", "program": "dft", "known_error": "We haven't tested it with a U on an f shell, and without a U another choice of orbitals often changes a share by 10 to 60% of itself, and typically moves a centre by 0.1 eV, or by 0.3 for an early metal's d and 0.7 for a metal's p."}, "notes": ["The DFT code projects the states on free atoms' orbitals, made orthogonal by Löwdin's method, and our own script averages over energy, so counts and shares are approximate.", "A shell's centre is the mean energy of the middle 80% of its filled states, over all its element's atoms, and its marks are the means around their 10% and 90% points. Its count includes its share of the bonds, so a formally empty shell has one too.", "Energies are from the valence-band top, and states are counted down to −12 eV, or −17 for Cs 5p, U 6d and I 5p. A shell may have gaps between its marks, so its centre is a mean and needn't be a level. Weight in a distant band can pull a mark far out, and the centre too.", "The U lowers the filled states of the shell that it acts on and raises the empty ones, so these figures depend on its size.", "In reality the 5f states of U are much changed by spin–orbit coupling and by correlation, which are left out, so their figures are only a rough guide.", "The shares of the highest filled and the lowest empty state are means over any states that are degenerate with them. Those within 0.3 eV can differ, since a flatter band nearby can outweigh that state.", "The rest of the states lies in shells that aren't named, such as most elements' outer s, or in no orbital, as between the atoms. Most metals' empty p shells aren't projected on, so their neighbours' counts and shares take in part of that weight.", "The empty d shell of Cs isn't projected on, so the other atoms' shares take in part of that weight.", "The d shell of U is wide enough to take in part of the neighbours' states, so its weight in the filled states can be too high.", "These states are calculated without spin–orbit coupling, which would split Cs 5p and I 5p.", "The remaining notes are on the crystal's structure and ground state.", "The ground state's moments on uranium are the spins alone, without the orbital moments that spin–orbit coupling brings. The real moments on uranium, and their order, may be quite different, or they may vanish.", "In our tests on UO₂, CeO₂ and CeF₃, the gap in r²SCAN+U was about 1 to 3 eV too narrow (against the measured gaps in Chen and Kaltsoyannis, J. Phys. Chem. C 126, 11426, 2022; Lukens et al., Chemical Science, 2023; and Itoh et al., Journal of Luminescence, 2009).", "With spin–orbit coupling a gap in r²SCAN+U is usually too narrow, so it needn't be nearer the real one than the gap without.", "r²SCAN+U can choose the wrong magnetic order, or give one to a crystal that really has none."], "caution": "The crystal's structure or ground state is in some doubt; see the notes after the results.", "values": {"filled_shells": {"Cs 5p": {"electrons_per_atom": 6.0, "centre_eV": -8.82, "lower_mark_eV": -9.0, "upper_mark_eV": -8.7}, "U 6d": {"electrons_per_atom": 1.9, "centre_eV": null, "lower_mark_eV": null, "upper_mark_eV": -2.4}, "U 5f": {"electrons_per_atom": 3.2, "centre_eV": -0.1, "lower_mark_eV": -1.4, "upper_mark_eV": 0.0}, "I 5p": {"electrons_per_atom": 5.5, "centre_eV": -2.4, "lower_mark_eV": -3.2, "upper_mark_eV": -1.7}}, "shares_within_0.3_eV_of_the_valence_band_top_percent": {"U 5f": 94, "I 5p": 6}, "shares_within_0.3_eV_of_the_conduction_band_bottom_percent": {"U 6d": 64, "U 5f": 12, "I 5p": 8, "the rest": 15}, "shares_of_the_highest_filled_state_percent": {"U 5f": 92, "I 5p": 8}, "shares_of_the_lowest_empty_state_percent": {"U 6d": 69, "I 5p": 7, "the rest": 24}, "other_spins_edge_below_the_valence_band_top_eV": 1.58, "other_spins_edge_above_the_conduction_band_bottom_eV": 0.44, "top_and_bottom_have_opposite_spins": false}, "structure": {"cell": {"a": 10.693, "c": 8.806}, "sites": [["Cs", "2a", 0, 0, 0], ["Cs", "4j", 0.412, 0.2321, 0], ["U", "2c", 0, 0.5, 0], ["I", "4j", 0.2847, 0.5713, 0], ["I", "8k", 0.0616, 0.2994, 0.2517]], "relaxed_in": "r²SCAN+U (U = 1 eV on uranium)", "starting_structure": "a guess, made by putting other elements into another crystal's structure, and relaxing or resizing it with learned potentials"}, "ground_state": {"method": "r²SCAN+U", "program": "dft", "energy_above_hull_meV_per_atom": 0, "magnetic_order": "ferromagnetic", "kind_of_order_is_decided_in_this_method": false}, "notes_on_the_results": {"notes": ["Part of U 6d lies far down, among the s bands, which pull its lower mark down to −12.6 eV, and can pull its centre too, which comes out at −3.98 eV, so neither is given as a value.", "The highest energy at which Cs 5p holds most of the states is −8.70 eV, and the next band begins 4.80 eV above that.", "The remaining notes are on the crystal's structure and ground state.", "The magnetic order is undecided, since the lowest states are too close to rank with confidence. The spins lie 8.7 Å or more apart and hardly couple, so they would be paramagnetic at all but the lowest temperatures.", "The gap depends on the order: in r²SCAN+U and on the same k-points, another state, with opposed spins and no net moment, has a gap that is 0.11 eV wider.", "The electrons with a U may settle in several states, and this is the lowest that a search found in this cell.", "The ground state's band edges weren't searched for again with spin–orbit coupling, so its gap with that may be too wide."]}, "run_times": {"this_property": ["r²SCAN+U single point with density of states (20 atoms, 3×3×3 k-mesh, 252-point k-mesh for the density of states, spin-polarised): 4.3 min on 16 vCPUs (Intel Xeon)."]}}